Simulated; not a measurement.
{"formula": "Fe3NiPd12", "space_group": "P4/mmm", "property": "Bader charges", "method": {"name": "r²SCAN, with Bader's analysis of the density", "program": "our DFT code", "known_error": "In our tests on over 100 crystals, our DFT code's and VASP's mean charges of an element differed by 0.01 e in the median, and by about 0.3 e at most, in perchlorates, where our DFT code's match a calculation with all the electrons."}, "notes": ["Sites are numbered by element in the order of the structure's list, and are given only where an element's atoms differ by 0.05 e or more.", "A Bader charge is not an oxidation state: in a salt it's usually smaller, and in an alloy it also counts how the atoms share the space.", "Our own script averages the atoms' charges, and gives any maximum of the density on a bond between two like atoms of a non-metal or metalloid to those atoms.", "Electrons between the atoms, as in an electride, count as an atom's unless the density has a maximum there.", "The remaining notes are on the crystal's structure and ground state.", "r²SCAN puts the magnetic metals Cr, Fe and Co too low in energy beside many of their compounds, so one that has been made can seem unstable, most of all where that element is among its competing phases.", "r²SCAN can give a metal moments that are too large, or that the real one lacks, and can choose the wrong order."], "structure": {"cell": {"a": 3.859, "c": 15.387}, "sites": [["Fe", "1a", 0, 0, 0], ["Fe", "2g", 0, 0, 0.2531], ["Ni", "1b", 0, 0, 0.5], ["Pd", "1c", 0.5, 0.5, 0], ["Pd", "1d", 0.5, 0.5, 0.5], ["Pd", "2h", 0.5, 0.5, 0.2501], ["Pd", "4i", 0, 0.5, 0.1252], ["Pd", "4i", 0, 0.5, 0.3746]], "relaxed_in": "r²SCAN", "starting_structure": "a calculated one from the Alexandria database"}, "values": {"mean_charges_e": {"Fe": 0.85, "Ni": 0.39, "Pd": -0.25}, "charges_of_unlike_sites_e": {"Pd1": -0.28, "Pd2": -0.18, "Pd3": -0.26, "Pd4": -0.28, "Pd5": -0.21}, "mean_basin_volumes_Å3": {"Fe": 10.7, "Ni": 11.4, "Pd": 15.5}}, "ground_state": {"method": "r²SCAN", "program": "our DFT code", "energy_above_hull_meV_per_atom": 32, "magnetic_order": "ferromagnetic"}, "run_times": {"this_property": ["Our DFT code, r²SCAN single point with Bader charges, with its SCF unconverged (16 atoms, 864 k-points, spin-polarised): 3.5 min on 16 vCPUs (AMD EPYC).", "Our DFT code, r²SCAN single point with Bader charges (16 atoms, 864 k-points, spin-polarised): 8.3 min on 32 vCPUs (Intel Xeon).", "Together these used 5.4 vCPU-hours."]}}